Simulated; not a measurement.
{"series": "Si3H8* → SiH3SiHSiH3* + H* on TaSi₂(10-12)", "what_changes": "the layer that covers the face", "about": "These values are gathered from the members' own records, and the series may have further members that aren't given here. A pair of members is compared in the methods that have both. The methods disagree on it if two put it in opposite orders, each by more than any stated margin, and it's otherwise too close to tell if one is within that margin. Signs are counted likewise. A percentage is null where the mean size is within the margin. Agreement between methods doesn't show that they're right.", "quantities": [{"quantity": "the top above the free molecule, in eV", "methods_and_checks": ["Plane-wave PAW DFT. rev-vdW-DF2 made the structures and vibrations, from starts that learned potentials proposed, and r²SCAN+rVV10, optB88-vdW and RPBE are single points on those structures. optB88-vdW is close kin to rev-vdW-DF2, so their agreement shows little. RPBE has no dispersion, so it binds large fragments too weakly, to the slab and to each other. A star marks what is adsorbed. Energies are electronic, with no zero-point energy unless they say so. PET-MAD ran with D3 dispersion. A covered cell keeps its whole layer, and no barrier to getting through that is counted. Against 15 barriers of small molecules on Ru, Rh, Ir and NiAl, derived from measurements (three are those of functionals that match molecular beams, one of them RPBE), the mean absolute error was 0.41 eV (46% of the mean size) in rev-vdW-DF2, 0.50 (55%) in r²SCAN+rVV10, 0.35 (39%) in optB88-vdW and 0.16 (18%) in RPBE. On average rev-vdW-DF2 put the 7 from the gas 0.56 eV (77%) too low, the 5 splittings on the surface 0.29 eV (31%) too low and the 3 recombinations 0.28 eV (22%) too high. In rev-vdW-DF2, 29 differences between them of over 0.2 eV (0.87 on average) were 58% off, and 86% had the right sign. So rev-vdW-DF2 missed our pass mark (0.2 eV and 25%, with differences under 50% off and 85% right in sign). RPBE met it. Trends between faces are barely tested. No measured case had a halogen, a precursor or a large ligand, or was on Mo or a silicide. That check is of clean faces. Among spectators only two values were checked, water's binding among O on Ru and CO's barrier to burning among O on Rh (with 0.44 of a layer, against the measured 0.5), and the mean absolute error was 0.18 eV (20% of the mean size) in rev-vdW-DF2, 0.33 (37%) in r²SCAN+rVV10, 0.18 (21%) in optB88-vdW and 0.27 (30%) in RPBE. These are too few for a pass."], "members": [{"member": "none", "rev-vdW-DF2": -0.84, "r²SCAN+rVV10": -0.94, "optB88-vdW": -0.67, "RPBE": 0.23}, {"member": "N(CH3)2*, 6 in the cell, or 3.9 a nm²", "note": "The saddle's mode hardly changes the reacting Si–H distance, so it's mainly another motion, such as a turn, a slide or an approach to the slab. Its own record lists doubts. ", "rev-vdW-DF2": 0.34, "r²SCAN+rVV10": 0.28, "optB88-vdW": 0.57, "RPBE": 2.26}, {"member": "Br*, 12 in the cell, or 7.9 a nm²", "note": "On the lowest proposed path DFT couldn't converge this step's saddle, so the barrier is only an estimate, which may be too high or too low. Its own record lists doubts. ", "rev-vdW-DF2": 1.41, "r²SCAN+rVV10": 1.38, "optB88-vdW": 1.37, "RPBE": 2.99}, {"member": "CH3*, 12 in the cell, or 7.9 a nm²", "note": "The saddle's mode hardly changes the reacting Si–H distance, so it's mainly another motion, such as a turn, a slide or an approach to the slab. Its own record lists doubts. ", "r²SCAN+rVV10": 1.21, "optB88-vdW": 1.32, "RPBE": 3.27}, {"member": "CH3O*, 12 in the cell, or 7.9 a nm²", "note": "On the lowest proposed path DFT couldn't converge this step's saddle, so the barrier is only an estimate, which may be too high or too low. Its own record lists doubts. ", "r²SCAN+rVV10": 1.07, "optB88-vdW": 1.28, "RPBE": 2.9}, {"member": "Si*, 18 in the cell, or 11.8 a nm²", "note": "Its own record lists doubts.", "rev-vdW-DF2": -0.16, "r²SCAN+rVV10": -0.18, "optB88-vdW": -0.18, "RPBE": 1.01}, {"member": "F*, 24 in the cell, or 15.7 a nm²", "note": "Its own record lists doubts. ", "r²SCAN+rVV10": 0.65, "optB88-vdW": 0.72, "RPBE": 2.71}]}]}